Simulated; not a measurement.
{"fragment": "Ti(N(CH3)2)3Cp(NH)", "formula": "TiC11H24N4", "abbreviations": {"Cp": "cyclopentadienyl, C5H5"}, "face": "TiN(100)", "about": "Part of a network of reactions for the thermal atomic layer deposition of TiN on itself. The slab was cut from the crystal at rev-vdW-DF2's lattice (a = 4.230 Å), and is 6.4 Å thick, with its lowest 50% of atoms held and N and Ti outermost. In rev-vdW-DF2 it had the lowest surface energy of 6 endings with the film's own formula, of 6 low-index faces that aren't polar, each in its smallest cell. In rev-vdW-DF2's tests of this slab with Cl, CO and an adatom, a finer k-mesh than the energies' moved an energy of adsorption by up to 0.03 eV (1.4%), a wider cell (where the site was the same) by 0.010 eV (0.5%), and more held layers by 0.12 eV (6.2%), where the percentages are of those energies' mean size. Its low work function can bring the program's warning of density in the vacuum, but 7.5 Å more vacuum moved the energies of NH₃, NH₂ and Br by under 0.001 eV (0.1% of their binding). Vibrations are taken on a rigid slab, so by the reduced mass the stretch of a bond to one of its N, other than H's, can be a quarter or more too low.", "method": "Plane-wave PAW DFT. rev-vdW-DF2 made the structures and vibrations, from starts that learned potentials proposed, and r²SCAN+rVV10, optB88-vdW and RPBE are single points on those structures. optB88-vdW is close kin to rev-vdW-DF2, so their agreement shows little, and RPBE has no dispersion, so it binds large fragments too weakly. A star marks what is adsorbed. Each fragment is alone in its cell on a clean face, where a film that grows is crowded and rough. Energies are electronic, with no zero-point energy unless they say so. The slab is Ti60N60, with its lowest 60 atoms held, in a cell of 1.34 nm² by 27.5 Å, with a dipole correction. Its k-mesh is 2×2 shifted for structures and 2×2 shifted for energies, which are extrapolated from a Gaussian smearing of 0.2 eV. Each energy had a search for lower electronic states. rev-vdW-DF2's also tested for a magnet, and the other methods have spin only where it found one. Free molecules and solids were relaxed in rev-vdW-DF2 too, in cells and meshes of their own, and each method has one cutoff for them and the slab. Atoms count as bonded within 1.22 times the sum of their covalent radii plus 0.1 Å, and hollows of different stacking aren't told apart. Wavenumbers are with the slab held still, so by the reduced mass the stretch of a bond to one of its atoms is too low, by up to about half where that atom is much the lighter.", "search": "The learned potential PET-MAD relaxed 112 starts, which were made by docking it at random sites. It then tried 96 changes to the lowest. Another learned potential relaxed 144 more starts. DFT relaxed 2 of the proposed structures.", "known_errors": ["Against 9 binding energies of H, O and small molecules on Ru, Rh and Ir, derived from measurements, the mean absolute error was 0.33 eV (29% of the mean size) in rev-vdW-DF2, 0.49 (43%) in r²SCAN+rVV10, 0.33 (29%) in optB88-vdW and 0.29 (25%) in RPBE. In rev-vdW-DF2, all of them were too strong. RPBE's error is mostly that of NH₃ and two alkanes, which it binds too weakly or not at all. In rev-vdW-DF2, 7 differences between them of over 0.2 eV (0.61 on average) were 25% off, and 100% had the right sign. So rev-vdW-DF2 missed our pass mark (0.2 eV and 25%, with differences under 50% off and 85% right in sign). Trends between faces are barely tested. No measured case had a halogen, a precursor or a large ligand, or was on Mo or a compound.", "In all 26 whole reactions that were checked against tabulated enthalpies (of metal halides, carbonyls and RuO₄), all four methods put the way from the gaseous precursor to the film too far uphill, by a mean 1.6 to 1.9 eV a molecule (47% to 57% of the mean size). Their spread doesn't show this error, and how it's shared among the steps is unknown.", "A random 75 early fragments were searched again, about three times as hard and from another seed. In rev-vdW-DF2 that found a state over 0.1 eV lower (3% of a mean formation energy) in 6 of them, by at most 0.8 eV. The larger ones among them had had about 50 to 65 starts on PET-MAD, where later ones have 112."], "first_starts_that_became_something_else_on_PET-MAD": {"Ti(N(CH3)2)2Cp(NH)* + N(CH3)2*": 41, "Ti(N(CH3)2)3(NH)* + (Cp)*": 32, "Ti(CH3N(CH3)NH)(N(CH3)2)2(Cp)*": 7, "Ti(N(CH3)2)3(Cp)* + NH*": 6, "others": 11}, "formation_energy_eV": {"reaction": "Ti(solid) + 11 CH4(g) + 4 NH3(g) → Ti(N(CH3)2)3Cp(NH)* + 16 H2(g)", "rev-vdW-DF2": 8.07, "r²SCAN+rVV10": 8.71, "optB88-vdW": 7.31, "RPBE": 13.69, "range": "6.38 eV, 68% of their mean size (1.40 eV without RPBE)", "signs": "agree"}, "in_rev-vdW-DF2": {"bonded": "N to 1 Ti (×3); C to 1 Ti; H to 1 Ti", "bonds_to_the_slab_Å": {"N6–Ti(s)": [2.37], "N15–Ti(s)": [2.32], "C20–Ti(s)": [2.66], "H22–Ti(s)": [2.11], "N39–Ti(s)": [1.93]}, "own_bonds_Å": {"Ti1–N6": 2.38, "C2–N6": 1.47, "N6–C7": 1.47, "Ti1–N15": 2.38, "C11–N15": 1.46, "N15–C16": 1.47, "Ti1–N24": 2.05, "C20–N24": 1.43, "N24–C25": 1.46, "Ti1–C29": 2.44, "Ti1–C31": 2.45, "C29–C31": 1.41, "Ti1–C33": 2.44, "C31–C33": 1.41, "Ti1–C35": 2.38, "C33–C35": 1.42, "Ti1–C37": 2.39, "C29–C37": 1.41, "C35–C37": 1.42, "Ti1–N39": 1.96}, "bader_charge_e": -1.17, "bader_charges_e": {"Ti1": 1.92, "C2": 0.31, "N6": -1.09, "C7": 0.31, "C11": 0.32, "N15": -1.08, "C16": 0.31, "C20": 0.31, "N24": -1.08, "C25": 0.35, "C29": -0.11, "C31": -0.12, "C33": -0.1, "C35": -0.15, "C37": -0.13, "N39": -1.24}, "work_function_eV": {"clean": 3.18, "with_it": 3.23}, "d_band_centre_of_the_bonded_atoms_when_clean_eV": 0.79, "largest_move_of_a_slab_atom_Å": 0.28, "wavenumbers_cm-1": "56 61 77 106 110 115 120 143 161 165 183 191 200 208 213 225 245 249 253 256 275 278 283 298 306 322 336 358 363 395 400 409 415 438 444 451 474 491 537 593 596 636 789 793 800 810 836 837 883 884 890 900 957 1007 1007 1020 1023 1032 1049 1050 1066 1066 1077 1084 1094 1100 1102 1115 1141 1155 1176 1178 1212 1257 1335 1340 1342 1373 1377 1380 1388 1397 1410 1411 1416 1425 1428 1434 1439 1442 1444 1451 1455 1458 1460 1535 2705 2713 2747 2792 2808 2823 2826 2852 2871 2879 2881 2896 2908 3027 3041 3042 3048 3059 3131 3136 3153 3161 3184 3388", "poses_and_their_eV_above_it_on_the_structures_mesh": [["N to 1 Ti (×3); C to 1 Ti; H to 1 Ti", 0.0], ["N to 1 Ti (×2)", 0.55]], "structure_Å": "Ti1 0.00 0.00 3.27; C2 0.76 3.03 2.65; H3 1.30 3.85 2.12; H4 0.82 3.33 3.72; H5 -0.29 3.02 2.35; N6 1.39 1.73 2.40; C7 2.74 1.84 2.99; H8 2.70 1.98 4.09; H9 3.27 2.73 2.58; H10 3.36 0.96 2.79; C11 -2.33 -2.09 2.66; H12 -2.81 -2.96 2.14; H13 -2.51 -2.29 3.73; H14 -2.84 -1.17 2.37; N15 -0.90 -2.01 2.35; C16 -0.31 -3.25 2.87; H17 -0.82 -4.14 2.43; H18 -0.41 -3.34 3.97; H19 0.76 -3.31 2.61; C20 2.64 -1.31 2.50; H21 2.58 -2.31 2.02; H22 2.54 -0.48 1.77; H23 3.69 -1.24 2.86; N24 1.67 -1.15 3.54; C25 2.05 -2.07 4.59; H26 1.25 -2.25 5.32; H27 2.32 -3.07 4.18; H28 2.94 -1.71 5.15; C29 -1.23 1.47 4.78; H30 -1.69 2.37 4.37; C31 0.09 1.38 5.30; H32 0.80 2.19 5.39; C33 0.31 0.05 5.69; H34 1.23 -0.32 6.13; C35 -0.85 -0.70 5.39; H36 -0.99 -1.77 5.55; C37 -1.80 0.19 4.83; H38 -2.80 -0.08 4.49; N39 -1.30 0.81 2.06; H40 -2.12 1.28 2.45; Ti(s) 1.54 1.58 0.03; Ti(s) -0.64 -2.03 0.05; Ti(s) 2.29 -1.34 -0.14; Ti(s) -1.34 0.85 0.12"}, "run_times": ["a search for a fragment's poses with the learned potential PET-MAD (160 atoms): 2,345 s on 16 vCPUs (Intel Xeon).", "relaxations with a learned potential, and not DFT (160 atoms): 42 s on one shared H100.", "rev-vdW-DF2 relaxation of a slab, 3 runs (120 to 160 atoms): 53 to 2,285 s each on 16 vCPUs (AMD EPYC, Intel Xeon).", "rev-vdW-DF2 single point on a slab, with a search for lower electronic states, 3 runs (120 to 160 atoms): 42 to 694 s each on 16 vCPUs (AMD EPYC).", "r²SCAN+rVV10 single point on a slab, with a search for lower electronic states, 2 runs (120 to 160 atoms): 224 to 413 s each on 16 vCPUs (AMD EPYC, Intel Xeon).", "optB88-vdW single point on a slab, with a search for lower electronic states, 2 runs (120 to 160 atoms): 58 to 91 s each on 16 vCPUs (AMD EPYC, Intel Xeon).", "RPBE single point on a slab, with a search for lower electronic states, 2 runs (120 to 160 atoms): 42 to 74 s each on 16 vCPUs (AMD EPYC).", "rev-vdW-DF2 force constants of an adsorbate by finite differences in the DFT code, 7 runs (160 atoms): 640 to 4,999 s each on 16 vCPUs (AMD EPYC, Intel Xeon)."]}